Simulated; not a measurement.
{"material": "amorphous BGaO₃ on GaN", "family": "amorphous insulators on GaN and silicon carbide", "design": {"channel": "GaN", "host": "B", "guest": "Ga", "share": 0.5, "nitrogen": 0}, "what": "one periodic stack of amorphous BGaO₃ and GaN(0001), with two interfaces", "formula": "Ga147B27H18N120O90", "method": "Quenched from the melt with the learned potential PET-MAD, and partly relaxed in r²SCAN with the channel's inner planes held. The barriers use this stack's line-up, HSE06 edges for the channel, and dielectric-dependent PBE0 edges for the vibrating glass. The channel is two mirrored halves, whose backs are capped with hydrogen and face each other across a gap.", "check_against_measurements": {"summary": "Barriers for holes were compared with 18 photoemission values from three groups, mostly of simple oxides on GaN. A change of insulator within one group's values was 0.63 eV off, against 1.03 eV for predicting no change, but among the metal oxides alone it was hardly better than predicting no change. Barriers for electrons failed the same check (1.6 eV off, no better than no change), and oxynitrides, the interface's own dipole and the other properties are unchecked.", "properties": {"barrier for holes": {"bar": "missed, with an error in a change of 0.63 eV, where 0.5 was allowed and predicting no change gives 1.03", "least_change_taken_as_resolved": "0.65 eV"}}, "failed": {"barrier for electrons": "an error in a change of 1.63 eV, against a bar of 0.50 and 1.60 for predicting no change"}}, "known_limit": "Against 12 measured cases on GaN and SiC, ten of this method's conduction edges were within about 0.8 eV, as often high as low. MgO's was about 3 eV too low, and that of an oxide of Al and Ti 1.5 eV too high. So a change in the barrier for electrons between insulators was no better than predicting none.", "caveats": ["By our own rule, a cell is partly crystallised if its cations' strongest Bragg peak is over half a perfect crystal's. Glassy ones have 0.15 to 0.4 of it, and some lie between.", "The hybrid's gaps of these glasses can miss those of real films by about 2 eV either way. Silica's is 9.9 eV against a measured 8.9 (Afanas'ev and Stesmans, 2000), and MgO's barriers on GaN are 2.3 eV for holes and 0.1 for electrons, against a measured 1.2 and 2.8 (Supardan and colleagues, 2019)."], "against_photoemission": "This very pair wasn't compared. In the check's Ga₂O₃ on GaN, the insulator's conduction edge over the channel's valence edge is 0.38 eV below one group's measured value, and the barrier for holes is within 0.1 eV of one group's measured value. This design may miss by another amount.", "quench_ps": 14.7, "partly_crystallised": false, "strongest_bragg_peak_of_the_cations": 0.178, "barriers_ev": {"electrons": 1.368, "holes": 2.419}, "r2scan_gap_at_one_k_point_ev": 2.402, "largest_force_left_ev_angstrom": 0.13, "structure_from_learned_potential": {"lattice_angstrom": [[9.567, 5.524, 0.0], [-9.567, 5.524, 0.0], [0.0, 0.0, 47.399]], "sites_fractional": [["Ga", 0.9975, 0.4952, 0.5928], ["Ga", 0.1554, 0.8239, 0.5936], ["Ga", 0.0042, 0.9965, 0.5911], ["Ga", 0.1593, 0.3226, 0.5922], ["Ga", 0.3296, 0.6606, 0.5926], ["Ga", 0.3386, 0.1676, 0.5904], ["Ga", 0.4982, 0.4952, 0.5924], ["Ga", 0.6675, 0.8388, 0.5929], ["Ga", 0.4954, 0.9992, 0.5911], ["Ga", 0.6665, 0.3334, 0.592], ["Ga", 0.8244, 0.6654, 0.5911], ["Ga", 0.8282, 0.1641, 0.5876], ["N", 0.1625, 0.6624, 0.5789], ["N", 0.3226, 0.9923, 0.5789], ["N", 0.1708, 0.1633, 0.5779], ["N", 0.3291, 0.4914, 0.5796], ["N", 0.4971, 0.832, 0.5791], ["N", 0.5011, 0.3332, 0.577], ["N", 0.6578, 0.667, 0.5786], ["N", 0.838, 0.9992, 0.5776], ["N", 0.6604, 0.1658, 0.577], ["N", 0.8332, 0.5008, 0.5791], ["N", 0.9945, 0.8256, 0.5776], ["N", 0.998, 0.3321, 0.5775], ["Ga", 0.166, 0.6663, 0.5378], ["Ga", 0.331, 0.9984, 0.5375], ["Ga", 0.1674, 0.1665, 0.537], ["Ga", 0.3329, 0.4986, 0.538], ["Ga", 0.4997, 0.8329, 0.5377], ["Ga", 0.5003, 0.3337, 0.5367], ["Ga", 0.6651, 0.6668, 0.5374], ["Ga", 0.8341, 0.999, 0.5368], ["Ga", 0.6651, 0.1669, 0.5365], ["Ga", 0.8338, 0.5002, 0.5376], ["Ga", 1.0, 0.8322, 0.537], ["Ga", 0.0007, 0.3343, 0.5368], ["N", 0.0, 0.5, 0.5237], ["N", 0.1667, 0.8333, 0.5237], ["N", 0.0, 0.0, 0.5237], ["N", 0.1667, 0.3333, 0.5237], ["N", 0.3333, 0.6667, 0.5237], ["N", 0.3333, 0.1667, 0.5237], ["N", 0.5, 0.5, 0.5237], ["N", 0.6667, 0.8333, 0.5237], ["N", 0.5, 0.0, 0.5237], ["N", 0.6667, 0.3333, 0.5237], ["N", 0.8333, 0.6667, 0.5237], ["N", 0.8333, 0.1667, 0.5237], ["Ga", 0.0, 0.5, 0.4824], ["Ga", 0.1667, 0.8333, 0.4824], ["Ga", 0.0, 0.0, 0.4824], ["Ga", 0.1667, 0.3333, 0.4824], ["Ga", 0.3333, 0.6667, 0.4824], ["Ga", 0.3333, 0.1667, 0.4824], ["Ga", 0.5, 0.5, 0.4824], ["Ga", 0.6667, 0.8333, 0.4824], ["Ga", 0.5, 0.0, 0.4824], ["Ga", 0.6667, 0.3333, 0.4824], ["Ga", 0.8333, 0.6667, 0.4824], ["Ga", 0.8333, 0.1667, 0.4824], ["N", 0.1667, 0.6667, 0.4689], ["N", 0.3333, 1.0, 0.4689], ["N", 0.1667, 0.1667, 0.4689], ["N", 0.3333, 0.5, 0.4689], ["N", 0.5, 0.8333, 0.4689], ["N", 0.5, 0.3333, 0.4689], ["N", 0.6667, 0.6667, 0.4689], ["N", 0.8333, 1.0, 0.4689], ["N", 0.6667, 0.1667, 0.4689], ["N", 0.8333, 0.5, 0.4689], ["N", 0.0, 0.8333, 0.4689], ["N", 1.0, 0.3333, 0.4689], ["Ga", 0.1667, 0.6667, 0.4276], ["Ga", 0.3333, 1.0, 0.4276], ["Ga", 0.1667, 0.1667, 0.4276], ["Ga", 0.3333, 0.5, 0.4276], ["Ga", 0.5, 0.8333, 0.4276], ["Ga", 0.5, 0.3333, 0.4276], ["Ga", 0.6667, 0.6667, 0.4276], ["Ga", 0.8333, 1.0, 0.4276], ["Ga", 0.6667, 0.1667, 0.4276], ["Ga", 0.8333, 0.5, 0.4276], ["Ga", 0.0, 0.8333, 0.4276], ["Ga", 1.0, 0.3333, 0.4276], ["N", 0.0, 0.5, 0.4141], ["N", 0.1667, 0.8333, 0.4141], ["N", 0.0, 0.0, 0.4141], ["N", 0.1667, 0.3333, 0.4141], ["N", 0.3333, 0.6667, 0.4141], ["N", 0.3333, 0.1667, 0.4141], ["N", 0.5, 0.5, 0.4141], ["N", 0.6667, 0.8333, 0.4141], ["N", 0.5, 0.0, 0.4141], ["N", 0.6667, 0.3333, 0.4141], ["N", 0.8333, 0.6667, 0.4141], ["N", 0.8333, 0.1667, 0.4141], ["Ga", 0.0, 0.5, 0.3728], ["Ga", 0.1667, 0.8333, 0.3728], ["Ga", 0.0, 0.0, 0.3728], ["Ga", 0.1667, 0.3333, 0.3728], ["Ga", 0.3333, 0.6667, 0.3728], ["Ga", 0.3333, 0.1667, 0.3728], ["Ga", 0.5, 0.5, 0.3728], ["Ga", 0.6667, 0.8333, 0.3728], ["Ga", 0.5, 0.0, 0.3728], ["Ga", 0.6667, 0.3333, 0.3728], ["Ga", 0.8333, 0.6667, 0.3728], ["Ga", 0.8333, 0.1667, 0.3728], ["N", 0.1667, 0.6667, 0.3593], ["N", 0.3333, 1.0, 0.3593], ["N", 0.1667, 0.1667, 0.3593], ["N", 0.3333, 0.5, 0.3593], ["N", 0.5, 0.8333, 0.3593], ["N", 0.5, 0.3333, 0.3593], ["N", 0.6667, 0.6667, 0.3593], ["N", 0.8333, 1.0, 0.3593], ["N", 0.6667, 0.1667, 0.3593], ["N", 0.8333, 0.5, 0.3593], ["N", 0.0, 0.8333, 0.3593], ["N", 1.0, 0.3333, 0.3593], ["H", 0.3333, 1.0, 0.3377], ["H", 0.1667, 0.1667, 0.3377], ["H", 0.3333, 0.5, 0.3377], ["H", 0.5, 0.8333, 0.3377], ["H", 0.6667, 0.6667, 0.3377], ["H", 0.6667, 0.1667, 0.3377], ["H", 0.8333, 0.5, 0.3377], ["H", 0.0, 0.8333, 0.3377], ["H", 1.0, 0.3333, 0.3377], ["Ga", 0.9998, 0.4986, 0.0013], ["Ga", 0.1566, 0.8256, 0.0015], ["Ga", 0.9925, 0.9961, 0.9994], ["Ga", 0.1656, 0.3305, 0.0023], ["Ga", 0.3385, 0.6653, 0.9988], ["Ga", 0.3279, 0.1613, 0.9988], ["Ga", 0.5008, 0.4986, 0.0036], ["Ga", 0.6649, 0.8325, 0.0004], ["Ga", 0.4962, 0.9949, 0.0001], ["Ga", 0.667, 0.3247, 0.9987], ["Ga", 0.8209, 0.6556, 0.999], ["Ga", 0.8288, 0.1657, 0.9998], ["N", 0.1714, 0.668, 0.0131], ["N", 0.3251, 0.9933, 0.0125], ["N", 0.1621, 0.16, 0.0138], ["N", 0.3324, 0.4983, 0.0145], ["N", 0.4984, 0.8305, 0.0139], ["N", 0.498, 0.3259, 0.0126], ["N", 0.6654, 0.6669, 0.0151], ["N", 0.8314, 0.0008, 0.0137], ["N", 0.6599, 0.159, 0.0144], ["N", 0.8305, 0.4955, 0.0135], ["N", 0.9905, 0.8258, 0.012], ["N", 0.9993, 0.3324, 0.014], ["Ga", 0.1683, 0.667, 0.0547], ["Ga", 0.3329, 0.9997, 0.0544], ["Ga", 0.1663, 0.1654, 0.0547], ["Ga", 0.3332, 0.5004, 0.0553], ["Ga", 0.5001, 0.8329, 0.0546], ["Ga", 0.5001, 0.3312, 0.0543], ["Ga", 0.6673, 0.6677, 0.0554], ["Ga", 0.8332, 0.0006, 0.0545], ["Ga", 0.666, 0.1658, 0.0548], ["Ga", 0.8324, 0.4992, 0.0545], ["Ga", 0.9981, 0.8324, 0.0544], ["Ga", 0.9994, 0.3327, 0.0549], ["N", 0.0, 0.5, 0.0683], ["N", 0.1667, 0.8333, 0.0683], ["N", 0.0, 0.0, 0.0683], ["N", 0.1667, 0.3333, 0.0683], ["N", 0.3333, 0.6667, 0.0683], ["N", 0.3333, 0.1667, 0.0683], ["N", 0.5, 0.5, 0.0683], ["N", 0.6667, 0.8333, 0.0683], ["N", 0.5, 0.0, 0.0683], ["N", 0.6667, 0.3333, 0.0683], ["N", 0.8333, 0.6667, 0.0683], ["N", 0.8333, 0.1667, 0.0683], ["Ga", 0.0, 0.5, 0.1096], ["Ga", 0.1667, 0.8333, 0.1096], ["Ga", 0.0, 0.0, 0.1096], ["Ga", 0.1667, 0.3333, 0.1096], ["Ga", 0.3333, 0.6667, 0.1096], ["Ga", 0.3333, 0.1667, 0.1096], ["Ga", 0.5, 0.5, 0.1096], ["Ga", 0.6667, 0.8333, 0.1096], ["Ga", 0.5, 0.0, 0.1096], ["Ga", 0.6667, 0.3333, 0.1096], ["Ga", 0.8333, 0.6667, 0.1096], ["Ga", 0.8333, 0.1667, 0.1096], ["N", 0.1667, 0.6667, 0.1231], ["N", 0.3333, 1.0, 0.1231], ["N", 0.1667, 0.1667, 0.1231], ["N", 0.3333, 0.5, 0.1231], ["N", 0.5, 0.8333, 0.1231], ["N", 0.5, 0.3333, 0.1231], ["N", 0.6667, 0.6667, 0.1231], ["N", 0.8333, 1.0, 0.1231], ["N", 0.6667, 0.1667, 0.1231], ["N", 0.8333, 0.5, 0.1231], ["N", 0.0, 0.8333, 0.1231], ["N", 1.0, 0.3333, 0.1231], ["Ga", 0.1667, 0.6667, 0.1644], ["Ga", 0.3333, 1.0, 0.1644], ["Ga", 0.1667, 0.1667, 0.1644], ["Ga", 0.3333, 0.5, 0.1644], ["Ga", 0.5, 0.8333, 0.1644], ["Ga", 0.5, 0.3333, 0.1644], ["Ga", 0.6667, 0.6667, 0.1644], ["Ga", 0.8333, 1.0, 0.1644], ["Ga", 0.6667, 0.1667, 0.1644], ["Ga", 0.8333, 0.5, 0.1644], ["Ga", 0.0, 0.8333, 0.1644], ["Ga", 1.0, 0.3333, 0.1644], ["N", 0.0, 0.5, 0.1779], ["N", 0.1667, 0.8333, 0.1779], ["N", 0.0, 0.0, 0.1779], ["N", 0.1667, 0.3333, 0.1779], ["N", 0.3333, 0.6667, 0.1779], ["N", 0.3333, 0.1667, 0.1779], ["N", 0.5, 0.5, 0.1779], ["N", 0.6667, 0.8333, 0.1779], ["N", 0.5, 0.0, 0.1779], ["N", 0.6667, 0.3333, 0.1779], ["N", 0.8333, 0.6667, 0.1779], ["N", 0.8333, 0.1667, 0.1779], ["Ga", 0.0, 0.5, 0.2192], ["Ga", 0.1667, 0.8333, 0.2192], ["Ga", 0.0, 0.0, 0.2192], ["Ga", 0.1667, 0.3333, 0.2192], ["Ga", 0.3333, 0.6667, 0.2192], ["Ga", 0.3333, 0.1667, 0.2192], ["Ga", 0.5, 0.5, 0.2192], ["Ga", 0.6667, 0.8333, 0.2192], ["Ga", 0.5, 0.0, 0.2192], ["Ga", 0.6667, 0.3333, 0.2192], ["Ga", 0.8333, 0.6667, 0.2192], ["Ga", 0.8333, 0.1667, 0.2192], ["N", 0.1667, 0.6667, 0.2327], ["N", 0.3333, 1.0, 0.2327], ["N", 0.1667, 0.1667, 0.2327], ["N", 0.3333, 0.5, 0.2327], ["N", 0.5, 0.8333, 0.2327], ["N", 0.5, 0.3333, 0.2327], ["N", 0.6667, 0.6667, 0.2327], ["N", 0.8333, 1.0, 0.2327], ["N", 0.6667, 0.1667, 0.2327], ["N", 0.8333, 0.5, 0.2327], ["N", 0.0, 0.8333, 0.2327], ["N", 1.0, 0.3333, 0.2327], ["H", 0.3333, 1.0, 0.2542], ["H", 0.1667, 0.1667, 0.2542], ["H", 0.3333, 0.5, 0.2542], ["H", 0.5, 0.8333, 0.2542], ["H", 0.6667, 0.6667, 0.2542], ["H", 0.6667, 0.1667, 0.2542], ["H", 0.8333, 0.5, 0.2542], ["H", 0.0, 0.8333, 0.2542], ["H", 1.0, 0.3333, 0.2542], ["B", 0.7594, 0.2499, 0.9483], ["O", 0.3912, 0.1945, 0.7309], ["O", 0.1032, 0.4065, 0.7333], ["Ga", 0.1666, 0.3886, 0.8358], ["O", 0.6629, 0.6611, 0.6876], ["O", 0.3123, 0.3667, 0.8292], ["O", 0.54, 0.7472, 0.9224], ["Ga", 0.1811, 0.5206, 0.7023], ["B", 0.1748, 0.0134, 0.8083], ["Ga", 0.7677, 0.7549, 0.8829], ["O", 0.3065, 0.5715, 0.9151], ["Ga", 0.6658, 0.2737, 0.8943], ["O", 0.3521, 0.6218, 0.7242], ["B", 0.6404, 0.5379, 0.9499], ["O", 0.2882, 0.952, 0.7564], ["O", 0.6213, 0.4914, 0.9228], ["O", 0.3383, 0.9981, 0.9269], ["B", 0.0379, 0.6291, 0.9461], ["B", 0.7091, 0.8773, 0.8306], ["B", 0.8166, 0.6864, 0.7583], ["Ga", 0.8583, 0.1801, 0.7997], ["O", 0.0666, 0.2646, 0.9162], ["O", 0.0152, 0.1211, 0.8751], ["O", 0.1506, 0.3833, 0.675], ["B", 0.0584, 0.2424, 0.8882], ["Ga", 0.2212, 0.1012, 0.7476], ["O", 0.7912, 0.0058, 0.8174], ["O", 0.5213, 0.1658, 0.8151], ["O", 0.8814, 0.0721, 0.6595], ["O", 0.4159, 0.8279, 0.8027], ["O", 0.0472, 0.9645, 0.6275], ["Ga", 0.9665, 0.7901, 0.6512], ["B", 0.5144, 0.7911, 0.7972], ["B", 0.3475, 0.9339, 0.7326], ["Ga", 0.9732, 0.283, 0.6469], ["Ga", 0.385, 0.9624, 0.7895], ["O", 0.5806, 0.0898, 0.7752], ["O", 0.7834, 0.4641, 0.8759], ["O", 0.5155, 0.4643, 0.631], ["Ga", 0.4349, 0.3094, 0.7019], ["O", 0.5997, 0.3732, 0.842], ["O", 0.5473, 0.3645, 0.6712], ["O", 0.2065, 0.1969, 0.6763], ["B", 0.3984, 0.7055, 0.9317], ["Ga", 0.68, 0.0664, 0.7425], ["O", 0.1946, 0.2682, 0.7609], ["B", 0.3479, 0.9402, 0.6834], ["Ga", 0.51, 0.7819, 0.7344], ["B", 0.5834, 0.2414, 0.8411], ["O", 0.1952, 0.3286, 0.9641], ["O", 0.7811, 0.8274, 0.9191], ["O", 0.4673, 0.0159, 0.6285], ["O", 0.3668, 0.3562, 0.9191], ["B", 0.6842, 0.6292, 0.7133], ["O", 0.4756, 0.9672, 0.9625], ["B", 0.3932, 0.9242, 0.9396], ["B", 0.528, 0.3402, 0.6401], ["O", 0.1361, 0.6432, 0.778], ["B", 0.4941, 0.3723, 0.9138], ["O", 0.5483, 0.763, 0.7715], ["O", 0.6961, 0.9116, 0.7242], ["O", 0.6229, 0.1808, 0.8604], ["O", 0.2552, 0.5109, 0.7845], ["O", 0.0921, 0.6013, 0.8682], ["O", 0.3192, 0.3867, 0.706], ["Ga", 0.3098, 0.3151, 0.7938], ["B", 0.8364, 0.2199, 0.701], ["Ga", 0.9774, 0.8642, 0.9317], ["O", 0.786, 0.8748, 0.8537], ["O", 0.517, 0.5043, 0.9646], ["O", 0.7706, 0.2512, 0.9192], ["O", 0.8283, 0.1944, 0.9624], ["O", 0.7631, 0.2722, 0.8037], ["Ga", 0.9311, 0.4949, 0.6657], ["O", 0.207, 0.9055, 0.8078], ["B", 0.1839, 0.5729, 0.7926], ["O", 0.4485, 0.4444, 0.7678], ["O", 0.9408, 0.7581, 0.7707], ["O", 0.1509, 0.0389, 0.9205], ["Ga", 0.3461, 0.4693, 0.9442], ["O", 0.0316, 0.5838, 0.9176], ["B", 0.2218, 0.3204, 0.6847], ["O", 0.6978, 0.8971, 0.6301], ["O", 0.0636, 0.9938, 0.8226], ["O", 0.7961, 0.7249, 0.7305], ["Ga", 0.2368, 0.7145, 0.651], ["Ga", 0.9602, 0.0573, 0.8398], ["B", 0.4212, 0.0881, 0.6424], ["O", 0.2776, 0.9217, 0.7086], ["O", 0.9691, 0.9099, 0.6806], ["O", 0.1185, 0.7721, 0.6335], ["O", 0.3061, 0.6319, 0.6298], ["O", 0.0162, 0.2357, 0.82], ["O", 0.3707, 0.6418, 0.9612], ["O", 0.2624, 0.1249, 0.7905], ["Ga", 0.1151, 0.1681, 0.9414], ["Ga", 0.0524, 0.7316, 0.7944], ["O", 0.4708, 0.9284, 0.7335], ["Ga", 0.02, 0.2099, 0.741], ["O", 0.7229, 0.1982, 0.7155], ["O", 0.0537, 0.7596, 0.9525], ["O", 0.9892, 0.9981, 0.9603], ["O", 0.112, 0.6084, 0.6811], ["B", 0.6652, 0.8076, 0.936], ["O", 0.6845, 0.305, 0.961], ["O", 0.6683, 0.5927, 0.8636], ["O", 0.882, 0.3152, 0.6786], ["O", 0.9948, 0.6422, 0.8285], ["O", 0.4064, 0.2003, 0.6305], ["O", 0.7942, 0.1503, 0.6261], ["O", 0.1036, 0.3715, 0.8732], ["O", 0.088, 0.2388, 0.6267], ["O", 0.5876, 0.5032, 0.7267], ["O", 0.8598, 0.6048, 0.6718], ["O", 0.9793, 0.4477, 0.6314], ["B", 0.5779, 0.5039, 0.7565], ["O", 0.7013, 0.5751, 0.7708], ["O", 0.913, 0.1537, 0.7077], ["O", 0.378, 0.0625, 0.6699], ["O", 0.9426, 0.7734, 0.8942], ["O", 0.3739, 0.8427, 0.6736], ["O", 0.5845, 0.779, 0.8212], ["O", 0.6577, 0.3563, 0.6302], ["O", 0.0352, 0.0413, 0.7358], ["B", 0.2688, 0.0601, 0.9362], ["Ga", 0.1387, 0.5128, 0.8999], ["Ga", 0.877, 0.9398, 0.711], ["O", 0.5045, 0.2728, 0.8997], ["O", 0.7694, 0.6159, 0.9613], ["B", 0.7827, 0.0289, 0.6383], ["B", 0.6818, 0.4801, 0.8603], ["Ga", 0.6805, 0.5667, 0.6564], ["Ga", 0.2872, 0.4612, 0.7479], ["Ga", 0.9493, 0.6181, 0.8867], ["O", 0.69, 0.8424, 0.963], ["O", 0.0329, 0.5346, 0.964], ["O", 0.3528, 0.8004, 0.9265], ["O", 0.1494, 0.5462, 0.8235], ["B", 0.0769, 0.5982, 0.8395], ["O", 0.2909, 0.1365, 0.9604], ["B", 0.6285, 0.1836, 0.7972], ["O", 0.857, 0.1437, 0.7626], ["O", 0.8038, 0.6961, 0.6289], ["Ga", 0.0536, 0.0777, 0.6559]]}, "structure_after_r2scan": {"lattice_angstrom": [[9.567, 5.524, 0.0], [-9.567, 5.524, 0.0], [0.0, 0.0, 47.399]], "sites_fractional": [["Ga", 0.0008, 0.5003, 0.5925], ["Ga", 0.1608, 0.8291, 0.5936], ["Ga", 0.0085, 0.0001, 0.591], ["Ga", 0.1642, 0.3279, 0.5921], ["Ga", 0.3339, 0.6662, 0.5926], ["Ga", 0.3423, 0.1723, 0.5907], ["Ga", 0.5036, 0.5012, 0.5924], ["Ga", 0.6717, 0.8437, 0.5932], ["Ga", 0.4985, 0.0038, 0.5914], ["Ga", 0.6702, 0.3374, 0.5915], ["Ga", 0.8289, 0.6704, 0.5918], ["Ga", 0.8308, 0.1672, 0.5874], ["N", 0.1662, 0.6666, 0.5789], ["N", 0.3269, 0.9974, 0.5789], ["N", 0.1741, 0.1682, 0.578], ["N", 0.3332, 0.4968, 0.5798], ["N", 0.5017, 0.8375, 0.5792], ["N", 0.5041, 0.3374, 0.577], ["N", 0.6633, 0.6725, 0.5788], ["N", 0.8419, 0.0032, 0.5776], ["N", 0.6636, 0.1688, 0.5771], ["N", 0.8367, 0.5056, 0.5791], ["N", 0.9989, 0.8298, 0.5778], ["N", 0.0014, 0.3356, 0.5778], ["Ga", 0.1665, 0.667, 0.5377], ["Ga", 0.3315, 0.999, 0.5374], ["Ga", 0.1678, 0.1671, 0.537], ["Ga", 0.3335, 0.4994, 0.538], ["Ga", 0.5004, 0.8338, 0.5378], ["Ga", 0.5006, 0.3342, 0.5367], ["Ga", 0.666, 0.6676, 0.5376], ["Ga", 0.8344, 0.9993, 0.5368], ["Ga", 0.6651, 0.167, 0.5364], ["Ga", 0.8342, 0.5011, 0.5376], ["Ga", 0.0002, 0.8324, 0.5371], ["Ga", 0.0012, 0.3347, 0.5368], ["N", 0.0, 0.5, 0.5237], ["N", 0.1667, 0.8333, 0.5237], ["N", 0.0, 0.0, 0.5237], ["N", 0.1667, 0.3333, 0.5237], ["N", 0.3333, 0.6667, 0.5237], ["N", 0.3333, 0.1667, 0.5237], ["N", 0.5, 0.5, 0.5237], ["N", 0.6667, 0.8333, 0.5237], ["N", 0.5, 0.0, 0.5237], ["N", 0.6667, 0.3333, 0.5237], ["N", 0.8333, 0.6667, 0.5237], ["N", 0.8333, 0.1667, 0.5237], ["Ga", 0.0, 0.5, 0.4824], ["Ga", 0.1667, 0.8333, 0.4824], ["Ga", 0.0, 0.0, 0.4824], ["Ga", 0.1667, 0.3333, 0.4824], ["Ga", 0.3333, 0.6667, 0.4824], ["Ga", 0.3333, 0.1667, 0.4824], ["Ga", 0.5, 0.5, 0.4824], ["Ga", 0.6667, 0.8333, 0.4824], ["Ga", 0.5, 0.0, 0.4824], ["Ga", 0.6667, 0.3333, 0.4824], ["Ga", 0.8333, 0.6667, 0.4824], ["Ga", 0.8333, 0.1667, 0.4824], ["N", 0.1667, 0.6667, 0.4689], ["N", 0.3333, 1.0, 0.4689], ["N", 0.1667, 0.1667, 0.4689], ["N", 0.3333, 0.5, 0.4689], ["N", 0.5, 0.8333, 0.4689], ["N", 0.5, 0.3333, 0.4689], ["N", 0.6667, 0.6667, 0.4689], ["N", 0.8333, 1.0, 0.4689], ["N", 0.6667, 0.1667, 0.4689], ["N", 0.8333, 0.5, 0.4689], ["N", 0.0, 0.8333, 0.4689], ["N", 1.0, 0.3333, 0.4689], ["Ga", 0.1667, 0.6667, 0.4276], ["Ga", 0.3333, 1.0, 0.4276], ["Ga", 0.1667, 0.1667, 0.4276], ["Ga", 0.3333, 0.5, 0.4276], ["Ga", 0.5, 0.8333, 0.4276], ["Ga", 0.5, 0.3333, 0.4276], ["Ga", 0.6667, 0.6667, 0.4276], ["Ga", 0.8333, 1.0, 0.4276], ["Ga", 0.6667, 0.1667, 0.4276], ["Ga", 0.8333, 0.5, 0.4276], ["Ga", 0.0, 0.8333, 0.4276], ["Ga", 1.0, 0.3333, 0.4276], ["N", 0.0, 0.5, 0.4141], ["N", 0.1667, 0.8333, 0.4141], ["N", 0.0, 0.0, 0.4141], ["N", 0.1667, 0.3333, 0.4141], ["N", 0.3333, 0.6667, 0.4141], ["N", 0.3333, 0.1667, 0.4141], ["N", 0.5, 0.5, 0.4141], ["N", 0.6667, 0.8333, 0.4141], ["N", 0.5, 0.0, 0.4141], ["N", 0.6667, 0.3333, 0.4141], ["N", 0.8333, 0.6667, 0.4141], ["N", 0.8333, 0.1667, 0.4141], ["Ga", 0.0, 0.5, 0.3728], ["Ga", 0.1667, 0.8333, 0.3728], ["Ga", 0.0, 0.0, 0.3728], ["Ga", 0.1667, 0.3333, 0.3728], ["Ga", 0.3333, 0.6667, 0.3728], ["Ga", 0.3333, 0.1667, 0.3728], ["Ga", 0.5, 0.5, 0.3728], ["Ga", 0.6667, 0.8333, 0.3728], ["Ga", 0.5, 0.0, 0.3728], ["Ga", 0.6667, 0.3333, 0.3728], ["Ga", 0.8333, 0.6667, 0.3728], ["Ga", 0.8333, 0.1667, 0.3728], ["N", 0.1667, 0.6667, 0.3593], ["N", 0.3333, 1.0, 0.3593], ["N", 0.1667, 0.1667, 0.3593], ["N", 0.3333, 0.5, 0.3593], ["N", 0.5, 0.8333, 0.3593], ["N", 0.5, 0.3333, 0.3593], ["N", 0.6667, 0.6667, 0.3593], ["N", 0.8333, 1.0, 0.3593], ["N", 0.6667, 0.1667, 0.3593], ["N", 0.8333, 0.5, 0.3593], ["N", 0.0, 0.8333, 0.3593], ["N", 1.0, 0.3333, 0.3593], ["H", 0.3333, 1.0, 0.3377], ["H", 0.1667, 0.1667, 0.3377], ["H", 0.3333, 0.5, 0.3377], ["H", 0.5, 0.8333, 0.3377], ["H", 0.6667, 0.6667, 0.3377], ["H", 0.6667, 0.1667, 0.3377], ["H", 0.8333, 0.5, 0.3377], ["H", 0.0, 0.8333, 0.3377], ["H", 1.0, 0.3333, 0.3377], ["Ga", 0.0021, 0.5004, 0.0015], ["Ga", 0.1556, 0.8253, 0.9991], ["Ga", 0.9949, 0.999, 0.0003], ["Ga", 0.1693, 0.3335, 0.0026], ["Ga", 0.3405, 0.6672, 0.9995], ["Ga", 0.3305, 0.1627, 0.9989], ["Ga", 0.5039, 0.5004, 0.0034], ["Ga", 0.6674, 0.8352, 0.0007], ["Ga", 0.4982, 0.9975, 0.9999], ["Ga", 0.67, 0.3273, 0.9986], ["Ga", 0.8244, 0.66, 0.9994], ["Ga", 0.8309, 0.1679, 0.9999], ["N", 0.1732, 0.6703, 0.013], ["N", 0.3254, 0.9932, 0.012], ["N", 0.1655, 0.1628, 0.0139], ["N", 0.3363, 0.5009, 0.0146], ["N", 0.5008, 0.8335, 0.0138], ["N", 0.5007, 0.3278, 0.0125], ["N", 0.6674, 0.6692, 0.015], ["N", 0.8335, 0.0036, 0.014], ["N", 0.6623, 0.1616, 0.0144], ["N", 0.8329, 0.4985, 0.0134], ["N", 0.993, 0.8287, 0.0123], ["N", 0.002, 0.3343, 0.014], ["Ga", 0.1685, 0.6679, 0.0545], ["Ga", 0.3322, 0.9989, 0.054], ["Ga", 0.1666, 0.1657, 0.0548], ["Ga", 0.3337, 0.5007, 0.0554], ["Ga", 0.5003, 0.8335, 0.0547], ["Ga", 0.5004, 0.3314, 0.0543], ["Ga", 0.6676, 0.668, 0.0554], ["Ga", 0.8334, 0.001, 0.0547], ["Ga", 0.6661, 0.1661, 0.0548], ["Ga", 0.8326, 0.4996, 0.0545], ["Ga", 0.9988, 0.8326, 0.0543], ["Ga", 0.9997, 0.333, 0.0549], ["N", 0.0, 0.5, 0.0683], ["N", 0.1667, 0.8333, 0.0683], ["N", 0.0, 0.0, 0.0683], ["N", 0.1667, 0.3333, 0.0683], ["N", 0.3333, 0.6667, 0.0683], ["N", 0.3333, 0.1667, 0.0683], ["N", 0.5, 0.5, 0.0683], ["N", 0.6667, 0.8333, 0.0683], ["N", 0.5, 0.0, 0.0683], ["N", 0.6667, 0.3333, 0.0683], ["N", 0.8333, 0.6667, 0.0683], ["N", 0.8333, 0.1667, 0.0683], ["Ga", 0.0, 0.5, 0.1096], ["Ga", 0.1667, 0.8333, 0.1096], ["Ga", 0.0, 0.0, 0.1096], ["Ga", 0.1667, 0.3333, 0.1096], ["Ga", 0.3333, 0.6667, 0.1096], ["Ga", 0.3333, 0.1667, 0.1096], ["Ga", 0.5, 0.5, 0.1096], ["Ga", 0.6667, 0.8333, 0.1096], ["Ga", 0.5, 0.0, 0.1096], ["Ga", 0.6667, 0.3333, 0.1096], ["Ga", 0.8333, 0.6667, 0.1096], ["Ga", 0.8333, 0.1667, 0.1096], ["N", 0.1667, 0.6667, 0.1231], ["N", 0.3333, 1.0, 0.1231], ["N", 0.1667, 0.1667, 0.1231], ["N", 0.3333, 0.5, 0.1231], ["N", 0.5, 0.8333, 0.1231], ["N", 0.5, 0.3333, 0.1231], ["N", 0.6667, 0.6667, 0.1231], ["N", 0.8333, 1.0, 0.1231], ["N", 0.6667, 0.1667, 0.1231], ["N", 0.8333, 0.5, 0.1231], ["N", 0.0, 0.8333, 0.1231], ["N", 1.0, 0.3333, 0.1231], ["Ga", 0.1667, 0.6667, 0.1644], ["Ga", 0.3333, 1.0, 0.1644], ["Ga", 0.1667, 0.1667, 0.1644], ["Ga", 0.3333, 0.5, 0.1644], ["Ga", 0.5, 0.8333, 0.1644], ["Ga", 0.5, 0.3333, 0.1644], ["Ga", 0.6667, 0.6667, 0.1644], ["Ga", 0.8333, 1.0, 0.1644], ["Ga", 0.6667, 0.1667, 0.1644], ["Ga", 0.8333, 0.5, 0.1644], ["Ga", 0.0, 0.8333, 0.1644], ["Ga", 1.0, 0.3333, 0.1644], ["N", 0.0, 0.5, 0.1779], ["N", 0.1667, 0.8333, 0.1779], ["N", 0.0, 0.0, 0.1779], ["N", 0.1667, 0.3333, 0.1779], ["N", 0.3333, 0.6667, 0.1779], ["N", 0.3333, 0.1667, 0.1779], ["N", 0.5, 0.5, 0.1779], ["N", 0.6667, 0.8333, 0.1779], ["N", 0.5, 0.0, 0.1779], ["N", 0.6667, 0.3333, 0.1779], ["N", 0.8333, 0.6667, 0.1779], ["N", 0.8333, 0.1667, 0.1779], ["Ga", 0.0, 0.5, 0.2192], ["Ga", 0.1667, 0.8333, 0.2192], ["Ga", 0.0, 0.0, 0.2192], ["Ga", 0.1667, 0.3333, 0.2192], ["Ga", 0.3333, 0.6667, 0.2192], ["Ga", 0.3333, 0.1667, 0.2192], ["Ga", 0.5, 0.5, 0.2192], ["Ga", 0.6667, 0.8333, 0.2192], ["Ga", 0.5, 0.0, 0.2192], ["Ga", 0.6667, 0.3333, 0.2192], ["Ga", 0.8333, 0.6667, 0.2192], ["Ga", 0.8333, 0.1667, 0.2192], ["N", 0.1667, 0.6667, 0.2327], ["N", 0.3333, 1.0, 0.2327], ["N", 0.1667, 0.1667, 0.2327], ["N", 0.3333, 0.5, 0.2327], ["N", 0.5, 0.8333, 0.2327], ["N", 0.5, 0.3333, 0.2327], ["N", 0.6667, 0.6667, 0.2327], ["N", 0.8333, 1.0, 0.2327], ["N", 0.6667, 0.1667, 0.2327], ["N", 0.8333, 0.5, 0.2327], ["N", 0.0, 0.8333, 0.2327], ["N", 1.0, 0.3333, 0.2327], ["H", 0.3333, 1.0, 0.2542], ["H", 0.1667, 0.1667, 0.2542], ["H", 0.3333, 0.5, 0.2542], ["H", 0.5, 0.8333, 0.2542], ["H", 0.6667, 0.6667, 0.2542], ["H", 0.6667, 0.1667, 0.2542], ["H", 0.8333, 0.5, 0.2542], ["H", 0.0, 0.8333, 0.2542], ["H", 1.0, 0.3333, 0.2542], ["B", 0.7722, 0.2621, 0.9484], ["O", 0.42, 0.2134, 0.7301], ["O", 0.1365, 0.4291, 0.7342], ["Ga", 0.196, 0.4109, 0.8382], ["O", 0.699, 0.6959, 0.6877], ["O", 0.3466, 0.3977, 0.832], ["O", 0.5525, 0.7633, 0.9233], ["Ga", 0.2094, 0.5486, 0.7037], ["B", 0.2111, 0.0405, 0.8105], ["Ga", 0.7854, 0.7683, 0.8837], ["O", 0.3219, 0.5841, 0.9159], ["Ga", 0.6848, 0.2911, 0.8943], ["O", 0.3778, 0.6488, 0.7251], ["B", 0.6539, 0.5524, 0.9496], ["O", 0.3409, 0.9869, 0.7592], ["O", 0.6363, 0.5109, 0.9221], ["O", 0.349, 0.0079, 0.926], ["B", 0.0529, 0.639, 0.9475], ["B", 0.7436, 0.899, 0.8318], ["B", 0.8638, 0.7258, 0.7578], ["Ga", 0.8986, 0.201, 0.8004], ["O", 0.0831, 0.2793, 0.9176], ["O", 0.0412, 0.1403, 0.8764], ["O", 0.1919, 0.4203, 0.676], ["B", 0.079, 0.2599, 0.8896], ["Ga", 0.2627, 0.1314, 0.7509], ["O", 0.8271, 0.0264, 0.8183], ["O", 0.5577, 0.185, 0.8139], ["O", 0.8943, 0.0806, 0.6595], ["O", 0.4505, 0.8537, 0.8056], ["O", 0.0585, 0.9805, 0.6276], ["Ga", 0.9812, 0.8076, 0.6516], ["B", 0.5466, 0.815, 0.7995], ["B", 0.3927, 0.9624, 0.7351], ["Ga", 0.9782, 0.2929, 0.6456], ["Ga", 0.4283, 0.9937, 0.7931], ["O", 0.629, 0.108, 0.7765], ["O", 0.8059, 0.4807, 0.8758], ["O", 0.5345, 0.4795, 0.6306], ["Ga", 0.4167, 0.2714, 0.6954], ["O", 0.6278, 0.3919, 0.8407], ["O", 0.5601, 0.3787, 0.6707], ["O", 0.2375, 0.2265, 0.6755], ["B", 0.4111, 0.7164, 0.933], ["Ga", 0.7201, 0.0831, 0.7437], ["O", 0.237, 0.2965, 0.762], ["B", 0.3729, 0.9613, 0.6856], ["Ga", 0.545, 0.7988, 0.7361], ["B", 0.6115, 0.2604, 0.8406], ["O", 0.2098, 0.3362, 0.9648], ["O", 0.793, 0.8413, 0.9195], ["O", 0.4719, 0.0268, 0.6289], ["O", 0.3819, 0.3702, 0.9183], ["B", 0.7165, 0.6858, 0.7151], ["O", 0.4917, 0.9892, 0.9619], ["B", 0.4053, 0.9372, 0.9397], ["B", 0.5444, 0.3559, 0.6398], ["O", 0.1756, 0.6707, 0.7791], ["B", 0.5104, 0.3896, 0.9129], ["O", 0.5777, 0.7855, 0.7737], ["O", 0.7354, 0.9304, 0.7266], ["O", 0.6442, 0.1976, 0.8605], ["O", 0.2858, 0.5308, 0.7851], ["O", 0.1126, 0.6187, 0.8688], ["O", 0.3519, 0.4023, 0.7076], ["Ga", 0.3454, 0.352, 0.7961], ["B", 0.875, 0.2378, 0.7019], ["Ga", 0.9857, 0.8734, 0.9333], ["O", 0.8186, 0.8943, 0.8549], ["O", 0.5295, 0.5116, 0.9645], ["O", 0.7898, 0.2697, 0.9194], ["O", 0.8352, 0.2006, 0.9626], ["O", 0.8037, 0.2935, 0.8058], ["Ga", 0.9554, 0.5134, 0.6667], ["O", 0.2462, 0.9348, 0.8093], ["B", 0.2175, 0.5952, 0.7936], ["O", 0.4887, 0.4807, 0.7715], ["O", 0.9899, 0.7925, 0.7697], ["O", 0.1588, 0.0459, 0.9209], ["Ga", 0.3575, 0.4773, 0.9444], ["O", 0.0517, 0.6043, 0.9185], ["B", 0.257, 0.3542, 0.6859], ["O", 0.7059, 0.9057, 0.6302], ["O", 0.0973, 0.0125, 0.8248], ["O", 0.8477, 0.7617, 0.7294], ["Ga", 0.2541, 0.7356, 0.6516], ["Ga", 0.9942, 0.0771, 0.8412], ["B", 0.4329, 0.1045, 0.6429], ["O", 0.3149, 0.9461, 0.7118], ["O", 0.0056, 0.9374, 0.6811], ["O", 0.1323, 0.788, 0.6338], ["O", 0.323, 0.6542, 0.6301], ["O", 0.0556, 0.256, 0.8208], ["O", 0.3835, 0.6495, 0.9621], ["O", 0.296, 0.1561, 0.7935], ["Ga", 0.1261, 0.1759, 0.9422], ["Ga", 0.094, 0.7624, 0.7949], ["O", 0.5127, 0.9518, 0.734], ["Ga", 0.0614, 0.236, 0.7419], ["O", 0.7633, 0.2151, 0.7168], ["O", 0.0739, 0.7709, 0.9557], ["O", 0.9991, 0.0064, 0.9611], ["O", 0.133, 0.63, 0.6821], ["B", 0.6778, 0.8218, 0.9366], ["O", 0.6973, 0.318, 0.9609], ["O", 0.6916, 0.6097, 0.863], ["O", 0.9144, 0.3336, 0.6793], ["O", 0.0275, 0.6687, 0.8284], ["O", 0.4131, 0.2117, 0.6309], ["O", 0.806, 0.1585, 0.6262], ["O", 0.1218, 0.3885, 0.8747], ["O", 0.1065, 0.2589, 0.6285], ["O", 0.6041, 0.6109, 0.7327], ["O", 0.877, 0.6177, 0.6718], ["O", 0.9906, 0.4608, 0.6315], ["B", 0.6145, 0.5711, 0.7603], ["O", 0.7459, 0.6216, 0.7712], ["O", 0.9562, 0.1753, 0.7077], ["O", 0.4022, 0.0872, 0.6719], ["O", 0.9573, 0.7851, 0.8963], ["O", 0.3918, 0.8637, 0.6739], ["O", 0.618, 0.8016, 0.823], ["O", 0.6658, 0.3581, 0.6296], ["O", 0.0781, 0.0688, 0.7373], ["B", 0.2784, 0.068, 0.9359], ["Ga", 0.1557, 0.5307, 0.9009], ["Ga", 0.9216, 0.9665, 0.713], ["O", 0.5247, 0.2934, 0.8984], ["O", 0.7836, 0.6333, 0.9609], ["B", 0.7938, 0.0361, 0.6387], ["B", 0.7063, 0.4979, 0.8597], ["Ga", 0.6955, 0.5826, 0.6584], ["Ga", 0.326, 0.4857, 0.7474], ["Ga", 0.9694, 0.6349, 0.8872], ["O", 0.7037, 0.8555, 0.9637], ["O", 0.0362, 0.5355, 0.9641], ["O", 0.3609, 0.8086, 0.9284], ["O", 0.1782, 0.5668, 0.8245], ["B", 0.1046, 0.62, 0.8399], ["O", 0.3009, 0.1441, 0.9601], ["B", 0.6724, 0.2045, 0.7977], ["O", 0.8992, 0.1665, 0.7635], ["O", 0.8168, 0.7087, 0.6297], ["Ga", 0.0757, 0.1012, 0.6558]]}, "definitions": "The barrier for holes is the channel's valence edge less the insulator's, and that for electrons is the insulator's conduction edge less the channel's. By our own rule, the glass's valence edge passes over one filled level for every 20 anions, which in oxides usually puts it 0.2 to 0.7 eV under the highest, and with nitrogen can put it further. Its conduction edge passes over up to as many empty levels that are spread over fewer than ten atoms.", "run_times": ["r²SCAN and HSE06 on the channel's crystal (4 atoms): 11 s on 16 vCPUs (Intel Xeon).", "melt, quench and vibrations of the glass with PET-MAD, 6 runs (125 atoms): 2,624 to 2,868 s each on 4 vCPUs (AMD EPYC).", "r²SCAN relaxation of the glass in the DFT code, 6 runs (125 atoms): 252 to 735 s each on 16 vCPUs (AMD EPYC).", "levels of the glass in the DFT code, once with HSE06 and twice with dielectric-dependent PBE0, 6 runs (125 atoms): 274 to 539 s each on 16 vCPUs (AMD EPYC, Intel Xeon).", "melt and quench of the insulator on the channel with PET-MAD, 10 runs (312 atoms): 1,412 to 2,368 s each on 16 vCPUs (AMD EPYC).", "r²SCAN relaxation of the stack in the DFT code, 10 runs (402 atoms): 424 to 1,030 s each on 16 vCPUs (Intel Xeon)."]}